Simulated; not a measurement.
{"reaction": "[ZnCl₃(H₂O)]⁻ + Cl⁻ ⇌ [ZnCl₄]²⁻ + H₂O", "what": "Binding of Cl⁻, to give Zn(II) with 4 × chloride, at a net charge of −2", "ligand": {"name": "chloride", "as_a_neutral_molecule": "HCl", "SMILES_without_its_movable_protons,_and_with_its_donors_numbered": "[Cl-:1]"}, "about": "An equilibrium in water at 25 °C and infinite dilution, of the sort that decides what wet etches, cleans and polishes dissolve and keep in solution. A complex here has one central atom, and is given in its lowest form found, with whatever number of bound waters that has. Ions and ligands are crossed to fill series, so many of these species would really precipitate, polymerise or react further, or form too slowly to be seen, and none of that is considered.", "series": ["Binding of Cl⁻, to give M(II) with 4 × chloride, at a net charge of −2", "Binding of L, with a charge of −1, to give Zn(II) with 4 × L, at a net charge of −2", "Binding of Cl⁻, to give Zn(II) with n × chloride, at a net charge of +2 − n"], "method": {"solvent": "There are two models of the water, both inside a continuum. The fuller one gives each solute 12 explicit outer waters, beyond any that are bound to its centre. The other has no outer waters. The continuum has no hydrogen bonds, and hydrates small or highly charged ions too weakly, so without outer waters a reaction that neutralises charge is often too favourable by many powers of ten.", "structures": "The learned potential OrbMol-v2, with a cheap continuum and corrections from DFT, searched the number of bound waters, the donors, the protons' places, the shape and the conformation. The lowest forms were then relaxed in B3LYP-D4 by PySCF, in C-PCM water with SMD's radii, with def2-SVP on H to F, def2-TZVP on heavier atoms (less the main groups' f functions), and diffuse functions on N, chalcogens and halogens. They were ranked by their free energy in ωB97M-V, the main method, less 8 kJ/mol for each bound water, which is our estimate of its gain from outer waters. The lowest was given outer waters, as were any close second and any likely form with one or two more bound waters, which may last only among outer ones. The lowest of those was then taken, by that method and the potential's vibrations, or by DFT's own where those were in doubt. It's used in every method. The model with no outer waters uses the form from which that cluster was begun, which needn't be its own lowest. Except under its clusters, a species is described below as it is with no outer waters.", "outer_waters": "The learned potential searched about 250 arrangements of the outer waters on that form, and B3LYP-D4 relaxed the whole of the likeliest cluster in which the solute keeps its protons and ligands. Its vibrations are from one-sided differences of DFT's forces, less the potential's estimate of their anharmonic error. A solute X has the chemical potential of X(H₂O)₁₂, less that of (H₂O)₁₂ at a twelfth of the liquid's concentration. One minimum so stands for the liquid's many arrangements. Bound waters may come off as it relaxes, which leaves more than 12 outer ones, and those further ones are subtracted at water's own chemical potential. The solute's conformation isn't searched again among the waters, so it may keep an inner hydrogen bond that they would really open. A free ligand, or an ion with only water's ligands, usually has the mean of two or three independent searches. Any CCSD(T) value with outer waters is ωB97M-V's, plus what CCSD(T) changes in the reaction without them, in which each proton is for this counted as H₃O⁺ less H₂O. There is none if a species has another form among the waters.", "free_energies": "All methods share the terms for nuclear motion: a rigid rotor with B3LYP-D4's unscaled harmonic vibrations, from differences of its forces, with Grimme's free-rotor entropy for modes under about 100 cm⁻¹. Small imaginary wavenumbers, which waters' nearly free turns often give, count as real. The terms include the spin's multiplicity and the symmetry number, which for a complex and its clusters is that of its donors on the nearest ideal polyhedron, halved if it's chiral and its ligand isn't. A linear complex has the whole molecule's, if that is larger. Other forms, conformers and orbital degeneracy aren't counted. Solutes are at 1 mol/L, and water is the pure liquid.", "energies": "Final energies are single points by PySCF, in the def2-TZVPD basis with density fitting, in SMD's continuum of water at 25 °C, with SMD18's radii for Br and I and at least 2 Å for each metal. Elements past Kr have def2's scalar-relativistic core potentials, and there is no other relativity, no spin–orbit coupling and no counterpoise correction. The second continuum is C-PCM, with 1.2 times the van der Waals radii (1.32 Å for H, and at least 2.4 Å for metals) and no surface tensions. The values in a vacuum are on the same structures. There most ions with two or more negative charges don't bind their last electrons, which only the basis holds in. CCSD(T) is a composite estimate of its basis limit in a vacuum, with ωB97M-V's solvation energy added: Hartree–Fock in quadruple zeta, MP2's correlation extrapolated from triple and quadruple zeta (both by PySCF), and Psi4's DLPNO-CCSD(T) less its local MP2 in triple zeta, with its normal cut-offs, but for a tight one on pairs and looser ones on triples. The bases are jun-cc-pV(n+d)Z for H, B to F and Al to Cl, cc-pwCVnZ for the d block, and aug-cc-pwCVnZ less its highest diffuse shell for the heavier p block, with core potentials from Cu on. The d block's outer cores and the heavier p block's d shells are correlated, and other cores are frozen. On 14 small reactions of ours, the local approximation was 0.014 eV (0.6% of their mean size) from canonical CCSD(T) on average, and at most 0.04 eV (3%), and bound every complex a little too weakly.", "water": "With outer waters, a water molecule's chemical potential is the step from (H₂O)₁₂ to (H₂O)₁₃, by the means of about 16 searches of each. Without them, it's that of one molecule in the continuum, at 55.34 mol/L.", "properties": "Charges, spins and Wiberg's bond orders are of ωB97M-V's orbitals in SMD, in intrinsic atomic orbitals that are built on the free atoms' Hartree–Fock orbitals. The frontier levels are that calculation's too, where the lowest empty one is often a diffuse state, and the dipole is about the centre of mass.", "tests": "Of 464 species that were searched again with twice the starts, 13 came out over 14 kJ/mol lower with outer waters, which is 2.5 powers of ten in a constant, and 13 as much higher. The largest fall was 25 kJ/mol. Of 925 searches of outer waters on ions that had several, 1 ended over 25 kJ/mol above their middle one, or the lower of two. Such a stray is left out, but wouldn't be noticed in a complex with a ligand, which nearly always has only one. In 189 reactions with no outer waters, ωB97M-V/def2-QZVPPD was 2.9 kJ/mol from the main method on average (4.2% of their free energies' mean size). In 189 reactions with no outer waters, ωB97M-V by Psi4 was 0.9 kJ/mol from the main method on average (1.3% of their free energies' mean size).", "runs": "The runs below include those on rival forms, whose warnings needn't apply to the forms that are used."}, "results": [{"model": "with 12 outer waters", "equation": "[ZnCl₃(H₂O)]⁻ + Cl⁻ ⇌ [ZnCl₄]²⁻ + H₂O", "known_error": "Against 553 binding constants that were measured, or follow from measured constants, ωB97M-V's values with 12 outer waters were 2.5 powers of ten off on average (50% of their mean size), with a mean error of +1.8. The other methods' average misses were: PBE0-D3(BJ) 3.3, r²SCAN-D4 2.9, CCSD(T) 2.5 (on 131). Between like-charged cases that differ only in the ion or the ligand, the 2741 changes were off by 67% of their measured mean size, and 92% of the 1754 of a power of ten or more had the right sign. Within one oxidation state, the 2708 changes were off by 67% of their measured mean size, and 92% of the 1736 of a power of ten or more had the right sign. The check of ωB97M-V, whose marks were 2 powers of ten, 50% and 85%, was missed. For the 270 with a ligand that we class, like this one, as binding by one donor, the mean error was +0.3, with a standard deviation of 1.9. For the 12 with this case's charges, the mean error was −0.8, with a standard deviation of 2.0. For the 45 with this ion, the mean error was +2.7, with a standard deviation of 2.1. For the 39 with this ligand, the mean error was −1.0, with a standard deviation of 2.0.", "scatter": "Independent searches of one solute's outer waters scatter by about 6 kJ/mol, which here is a standard deviation of about 1.5 in the value.", "log₁₀ K of binding": {"ωB97M-V": -1.6, "PBE0-D3(BJ)": -1.6, "r²SCAN-D4": -2.3, "CCSD(T)": -1.3}, "agreement": "The 4 methods agree in sign, and span 1.0, or 62% of ωB97M-V's value. They share the structures and the model of the water, whose errors aren't in that spread."}, {"model": "with no outer waters", "equation": "[ZnCl₃(H₂O)]⁻ + Cl⁻ ⇌ [ZnCl₄]²⁻ + H₂O", "known_error": "Against 553 binding constants that were measured, or follow from measured constants, ωB97M-V's values with no outer waters were 9.3 powers of ten off on average (185% of their mean size), with a mean error of +9.3. The other methods' average misses were: PBE0-D3(BJ) 10.0, r²SCAN-D4 10.1, LC-ωPBE-D3(BJ) 10.4, CCSD(T) 9.1 (on 188). Between like-charged cases that differ only in the ion or the ligand, the 2741 changes were off by 121% of their measured mean size, and 93% of the 1754 of a power of ten or more had the right sign. Within one oxidation state, the 2708 changes were off by 120% of their measured mean size, and 93% of the 1736 of a power of ten or more had the right sign. The check of ωB97M-V, whose marks were 2 powers of ten, 50% and 85%, was missed. For the 270 with a ligand that we class, like this one, as binding by one donor, the mean error was +6.9, with a standard deviation of 5.1. For the 12 with this case's charges, the mean error was +3.5, with a standard deviation of 5.4. For the 45 with this ion, the mean error was +8.0, with a standard deviation of 5.3. For the 39 with this ligand, the mean error was +8.3, with a standard deviation of 4.2.", "log₁₀ K of binding": {"ωB97M-V": 5.1, "PBE0-D3(BJ)": 5.4, "r²SCAN-D4": 5.2, "LC-ωPBE-D3(BJ)": 5.4, "CCSD(T)": 5.4}, "agreement": "The 5 methods agree in sign, and span 0.3, or 6% of ωB97M-V's value. They share the structures and the model of the water, whose errors aren't in that spread.", "in_another_continuum": {"ωB97M-V in C-PCM": 3.9}}], "free_energy's_parts_kJ_per_mol": {"ωB97M-V energy in a vacuum": 187.5, "ωB97M-V SMD solvation": -216.1, "B3LYP-D4 nuclear motion, with spin and symmetry": -0.7, "total with no outer waters": -29.3, "ωB97M-V change to the model with outer waters": 38.3, "total with 12 outer waters": 9.0}, "species": [{"species": "[ZnCl₃(H₂O)]⁻", "spin": "singlet", "coordination_number": 4, "shape": "tetrahedral", "bonds_to_the_centre": [{"donor": "Cl", "B3LYP-D4_lengths_Å": [2.28, 2.28, 2.284], "ωB97M-V_bond_orders": [0.24, 0.24, 0.24]}, {"donor": "H₂O", "B3LYP-D4_lengths_Å": [2.131], "ωB97M-V_bond_orders": [0.09]}], "ωB97M-V_charges_e": {"Zn": 1.43, "Cl, on average": -0.83, "H₂O": 0.06}, "most_positive_proton": {"on": "O", "ωB97M-V_charge_e": 0.435, "B3LYP-D4_bond_length_Å": 0.972}, "ωB97M-V_levels_eV": {"highest filled": -9.898, "lowest empty": 0.844}, "ωB97M-V_dipole_D": 7.91, "ωB97M-V_SMD_solvation_energy_kJ_per_mol": -248.6, "CCSD_T1_diagnostic": 0.0095, "B3LYP-D4_zero_point_energy_kJ_per_mol": 71.8, "symmetry_number": 3, "searched": {"relaxations by the learned potential": 352, "constitutions ranked by DFT": 10, "forms that DFT began to relax": 5}, "other_forms": [{"form": "[ZnCl₃(H₂O)₂]⁻", "spin": "singlet", "shape": "trigonal bipyramidal", "donors": {"Cl": 3, "H₂O": 2}, "free_energy_above_it_with_no_outer_waters_kJ_per_mol": {"ωB97M-V": 17.4, "PBE0-D3(BJ)": 20.6, "r²SCAN-D4": 16.7, "LC-ωPBE-D3(BJ)": 23.7}}, {"form": "[ZnCl₃]⁻", "spin": "singlet", "shape": "trigonal planar", "donors": {"Cl": 3}, "free_energy_above_it_with_no_outer_waters_kJ_per_mol": {"ωB97M-V": 17.7, "PBE0-D3(BJ)": 14.2, "r²SCAN-D4": 20.5, "LC-ωPBE-D3(BJ)": 15.3}}], "forms_compared_with_outer_waters": {"about": "Each is from its own search, and as DFT left it. Their free energies are by ωB97M-V and the learned potential's vibrations, and are unsure by about 10 kJ/mol. ", "forms": [{"form": "[ZnCl₃(H₂O)]⁻", "spin": "singlet", "shape": "tetrahedral", "donors": {"Cl": 3, "H₂O": 1}, "free_energy_kJ_per_mol": 0}, {"form": "[ZnCl₃(H₂O)₂]⁻", "spin": "singlet", "shape": "trigonal bipyramidal", "donors": {"Cl": 3, "H₂O": 2}, "free_energy_kJ_per_mol": 17}]}, "its_clusters_with_outer_waters": [{"hydrogen_bonds_given_to_the_outer_waters": 2, "hydrogen_bonds_taken_from_them": 7, "ωB97M-V_charge_on_them_e": -0.12, "B3LYP-D4_bonds_to_the_centre_Å": {"Cl": [2.298, 2.298, 2.321], "H₂O": [2.036]}, "ωB97M-V_chemical_potential_less_that_with_no_outer_waters_kJ_per_mol": -0.5}]}, {"species": "Cl⁻", "spin": "singlet", "ωB97M-V_most_negative_donor's_charge_e": -1.0, "ωB97M-V_levels_eV": {"highest filled": -8.9, "lowest empty": 2.17}, "ωB97M-V_dipole_D": 0.0, "ωB97M-V_SMD_solvation_energy_kJ_per_mol": -269.7, "CCSD_T1_diagnostic": 0.0066, "B3LYP-D4_zero_point_energy_kJ_per_mol": 0.0, "symmetry_number": 1, "its_clusters_with_outer_waters": [{"hydrogen_bonds_given_to_the_outer_waters": 0, "hydrogen_bonds_taken_from_them": 4, "ωB97M-V_charge_on_them_e": -0.25, "ωB97M-V_chemical_potential_less_that_with_no_outer_waters_kJ_per_mol": -32.2}, {"hydrogen_bonds_given_to_the_outer_waters": 0, "hydrogen_bonds_taken_from_them": 4, "ωB97M-V_charge_on_them_e": -0.27, "ωB97M-V_chemical_potential_less_that_with_no_outer_waters_kJ_per_mol": -30.5}, {"hydrogen_bonds_given_to_the_outer_waters": 0, "hydrogen_bonds_taken_from_them": 4, "ωB97M-V_charge_on_them_e": -0.26, "ωB97M-V_chemical_potential_less_that_with_no_outer_waters_kJ_per_mol": -31.9}]}, {"species": "[ZnCl₄]²⁻", "spin": "singlet", "coordination_number": 4, "shape": "tetrahedral", "bonds_to_the_centre": [{"donor": "Cl", "B3LYP-D4_lengths_Å": [2.327, 2.328, 2.328, 2.328], "ωB97M-V_bond_orders": [0.21, 0.21, 0.21, 0.21]}], "ωB97M-V_charges_e": {"Zn": 1.4, "Cl, on average": -0.85}, "ωB97M-V_levels_eV": {"highest filled": -9.579, "lowest empty": 1.013}, "ωB97M-V_dipole_D": 0.01, "ωB97M-V_SMD_solvation_energy_kJ_per_mol": -703.6, "CCSD_T1_diagnostic": 0.0089, "B3LYP-D4_zero_point_energy_kJ_per_mol": 9.1, "B3LYP-D4_symmetric_stretch_of_the_bonds_to_the_centre_cm⁻¹": 255, "symmetry_number": 12, "searched": {"relaxations by the learned potential": 352, "constitutions ranked by DFT": 6, "forms that DFT began to relax": 3}, "B3LYP-D4_harmonic_wavenumbers_cm⁻¹": "82 83 110 111 112 255 256 257 257", "B3LYP-D4_atoms_Å": "Zn 0.000 0.000 0.000; Cl -1.670 1.534 0.525; Cl -0.791 -2.162 0.345; Cl 1.851 0.375 1.361; Cl 0.608 0.253 -2.233", "its_clusters_with_outer_waters": [{"hydrogen_bonds_given_to_the_outer_waters": 0, "hydrogen_bonds_taken_from_them": 8, "ωB97M-V_charge_on_them_e": -0.4, "B3LYP-D4_bonds_to_the_centre_Å": {"Cl": [2.302, 2.319, 2.327, 2.345]}, "ωB97M-V_chemical_potential_less_that_with_no_outer_waters_kJ_per_mol": -2.8}], "the_first_cluster's_B3LYP-D4_atoms_Å": "Zn 0.000 0.000 0.000; Cl -1.254 1.770 0.771; Cl -1.033 -2.055 0.295; Cl 1.998 -0.029 1.226; Cl 0.327 0.274 -2.288; O 0.986 3.976 -0.135; H 0.292 3.339 0.127; H 1.266 3.686 -1.034; O 1.994 2.986 -2.549; H 2.910 2.789 -2.238; H 1.530 2.123 -2.526; O 2.961 -3.126 1.338; H 2.519 -3.386 0.488; H 2.716 -2.185 1.428; O 0.505 -3.617 2.768; H -0.035 -3.122 2.122; H 1.407 -3.563 2.389; O 4.244 -0.332 -1.051; H 3.538 -0.245 -0.378; H 4.460 0.603 -1.276; O 1.580 -3.650 -0.961; H 1.985 -3.039 -1.624; H 0.752 -3.208 -0.691; O 2.694 -1.863 -2.753; H 1.925 -1.261 -2.798; H 3.342 -1.344 -2.219; O 1.924 4.132 -5.062; H 2.362 3.515 -5.666; H 1.969 3.692 -4.180; O 6.023 -0.645 2.707; H 5.175 -0.209 2.878; H 5.847 -1.231 1.931; O 4.444 2.407 -1.401; H 4.135 2.672 -0.493; H 5.244 2.926 -1.576; O 3.294 2.977 1.000; H 2.999 2.077 1.233; H 2.466 3.406 0.666; O 5.522 -2.271 0.517; H 4.680 -2.695 0.799; H 5.226 -1.580 -0.115"}], "run_times": ["a search by a learned potential (OrbMol-v2, with a cheap continuum), with single points by B3LYP-D4 in C-PCM water in PySCF, 3 runs (3 to 11 atoms): 18 to 77 s each on 8 vCPUs (AMD EPYC).", "relaxation of the likeliest forms by B3LYP-D4 in C-PCM water, in PySCF, 3 runs (8 to 10 atoms): 90 to 173 s each on 8 vCPUs (AMD EPYC).", "a search by a learned potential (OrbMol-v2, with a cheap continuum), with single points and forces by B3LYP-D4 in C-PCM water in PySCF, 2 runs (11 to 13 atoms): 104 to 114 s each on 8 vCPUs (AMD EPYC).", "relaxation of the likeliest forms by B3LYP-D4 in C-PCM water, in PySCF, 2 runs (3 to 5 atoms): 17 to 28 s each on 4 vCPUs (AMD EPYC).", "vibrations by B3LYP-D4 in C-PCM water, in PySCF, 5 runs (3 to 10 atoms): 5 to 187 s each on 4 vCPUs (AMD EPYC).", "def2-TZVPD single points in PySCF, in four functionals in SMD water, and in ωB97M-V also in C-PCM and a vacuum, 6 runs (1 to 10 atoms): 9 to 214 s each on 4 vCPUs (AMD EPYC).", "a search for forms with more bound waters by a learned potential (OrbMol-v2, with a cheap continuum), with single points by B3LYP-D4 in C-PCM water in PySCF, 2 runs (11 to 13 atoms): 32 s each on 8 vCPUs (AMD EPYC).", "a search of outer waters by a learned potential (OrbMol-v2, with a cheap continuum), 6 runs (37 to 46 atoms): 328 to 650 s each on 32 vCPUs (AMD EPYC, Intel Xeon).", "relaxation with outer waters by B3LYP-D4 in C-PCM water, in PySCF, 6 runs (37 to 46 atoms): 310 to 1,030 s each on 16 vCPUs (AMD EPYC, Intel Xeon).", "def2-TZVPD single points in PySCF, in three functionals in SMD water, 3 runs (41 to 46 atoms): 614 to 760 s each on 16 vCPUs (AMD EPYC, Intel Xeon).", "vibrations with outer waters by B3LYP-D4 in C-PCM water, in PySCF, 6 runs (37 to 43 atoms): 642 to 1,832 s each on 32 vCPUs (AMD EPYC, Intel Xeon).", "single point by B3LYP-D4 in C-PCM water, in PySCF (1 atoms): 11 s on 4 vCPUs (AMD EPYC).", "def2-TZVPD single points in PySCF, in three functionals in SMD water, 3 runs (37 atoms): 535 to 639 s each on 8 vCPUs (AMD EPYC, Intel Xeon)."]}